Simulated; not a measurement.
{"formula": "BaLaAlO4", "space_group": "P2_12_12_1", "property": "surface energy and band edges", "of": {"face": "(0 1 0)", "termination": "half a plane of La2O2, with BaO at 1.19 Å beneath it as cut", "pattern": "1 of 2 that end so"}, "method": {"name": "r²SCAN on a slab, with HSE06 for the band edges that are marked so", "program": "dft", "known_error": "In our tests on ten faces, ionisation energies were on average 0.4 eV off in HSE06 and 0.8 in r²SCAN, and up to 1.1 and 1.7 too low (MgO), and seven faces' affinities 0.3 and 0.4 eV off on average, and up to 0.9 and 1.2; the surface energy is untested."}, "notes": ["The band edges are the crystal's own, and leave out the face's states in the gap.", "The cut leaves half of one plane on each side, and a face that ends in a whole plane can have very different values.", "The slab is bare and stoichiometric. A learned potential (PET-OMat) chose its cut and starting positions, from which r²SCAN relaxed it, with its middle held. A reconstruction may have been missed.", "The remaining notes are on the crystal's structure and ground state.", "The gap in r²SCAN is typically 20 to 30% too narrow, by our tests."], "caution": "Some of these results are doubtful; see the notes after them.", "structure": {"cell": {"a": 5.831, "b": 7.279, "c": 9.86}, "sites": [["Ba", "4a", 0.0126, 0.0859, 0.419], ["La", "4a", 0.0157, 0.2472, 0.8028], ["Al", "4a", 0.0174, 0.5271, 0.4161], ["O", "4a", 0.0053, 0.4154, 0.5753], ["O", "4a", 0.1177, 0.7496, 0.4492], ["O", "4a", 0.2414, 0.4359, 0.3159], ["O", "4a", 0.2409, 0.9874, 0.1726]], "relaxed_in": "r²SCAN", "starting_structure": "a calculated one from the Materials Project", "slab": {"atoms": 84, "thickness_A": 21.8, "surface_cell": {"a": 5.83, "b": 9.86, "gamma": 90.0}}}, "values": {"surface_energy_J_per_m2": 1.09, "ionisation_energy_eV": 4.32, "electron_affinity_eV": -0.72, "ionisation_energy_hse06_eV": 4.97, "electron_affinity_hse06_eV": -1.1, "gap_at_face_eV": 3.31, "filled_surface_states_above_valence_top_eV": 0.1, "empty_surface_states_below_conduction_bottom_eV": 1.62, "tensile_surface_stress_averaged_over_directions_N_per_m": -0.2, "outer_atoms_move_out_from_slab_middle_A": {"La": -0.18, "O": -0.02}}, "ground_state": {"method": "r²SCAN", "program": "dft", "energy_above_hull_meV_per_atom": 0, "magnetic_order": "none"}, "notes_on_the_results": {"notes": ["Relaxing forms new Al–O bonds of 1.75 Å in place of severed ones.", "It moves O atoms by up to 2.2 Å, so the values are of a face that has rearranged, and may no longer end as it was cut.", "The lowest of the face's empty states lies only 0.90 eV under the vacuum level, and so may reach well outside the face.", "The cut breaks 13.9 La–O (2.52 to 2.71 Å), 7.0 Ba–O (2.85 to 3.05 Å) and 3.5 Al–O (1.75 Å) bonds per nm², besides 3.5 Ba–O (3.40 Å) contacts, for the two new faces together.", "Another cut of this face, which the learned potential puts about as low or lower, wasn't calculated to the end or failed a check."]}, "run_times": {"this_property": ["The learned potential PET-OMat, first guess at the structure, which DFT may not use (28 atoms): 8 s on 4 vCPUs (Intel Xeon).", "The learned potential PET-OMat, screening and relaxations of candidate slabs, 4 runs (at most 128 atoms): from 2.0 min (1 face) to 11 min (13 faces) on 16 vCPUs, summing to 18 min.", "r²SCAN relaxation in a fixed cell, 9 runs (cell with vacuum): from 36 s (56 atoms, 9 k-points, 6 steps) to 2.3 min (84 atoms, 6 k-points, 13 steps) on 16 vCPUs (AMD EPYC), summing to 10 min.", "r²SCAN single point, 11 runs (cell with vacuum): from 17 s (56 atoms, 6 k-points) to 74 s (84 atoms, 12 k-points) on 16 vCPUs (AMD EPYC), summing to 7.0 min.", "r²SCAN single point, 4 runs: from 29 s (28 atoms, 36 k-points) to 39 s (28 atoms, 48 k-points) on 4 vCPUs (AMD EPYC), summing to 2.3 min.", "r²SCAN single point with band energies, 4 runs (84 atoms, cell with vacuum): from 2.1 min to 2.2 min (both of those: 12 k-points, bands at 18 k-points) on 16 vCPUs, summing to 8.6 min.", "r²SCAN single point with band energies, 2 runs (28 atoms, bands at 1 k-point): 20 s (18 k-points) and 29 s (24 k-points) on 4 vCPUs (AMD EPYC).", "HSE06 single point with band energies (28 atoms, 18 k-points, bands at 2 k-points): 38 s on 16 vCPUs (AMD EPYC).", "HSE06 single point, 3 runs (56 atoms, cell with vacuum): from 22 min to 47 min (both of those: 6 k-points) on 16 vCPUs, summing to 1.7 h.", "Together these used 40 vCPU-hours.", "These runs were for 5 cuts of its faces together."]}}